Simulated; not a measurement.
{"formula": "CsV(SO4)2", "space_group": "P-3", "property": "magnetic ordering temperature, exchange couplings and magnons", "method": {"name": "r²SCAN+U (U = 1 eV on V) fit to collinear orders' energies, with a classical Monte Carlo", "program": "The DFT code and UppASD 6.0.2", "known_error": "On oxides and fluorides with a U it was mostly too low, and came within a quarter of the measured ordering temperature for 7 of 9 in our first test but only 1 of 11 in a second, where it gave 0.1 to 2 times the measured one, and it was far too high for a ferromagnetic iodide."}, "notes": ["These values belong to the calculated collinear order, which may well not be the real one, and another order would have others.", "The couplings are from the energies of collinear orders, with the relaxed crystal held. 6 runs were made, in cells of up to 24 atoms. The k-meshes have 24 to 36 points.", "The Curie–Weiss temperature is much rougher than an ordering temperature, and can have the wrong sign where couplings compete.", "A coupling's neighbours are the number of such pairs that an atom of its first site has, on average.", "With the same couplings, quantum spins S would have mean-field and Curie–Weiss temperatures (S + 1)/S times as large as these classical ones.", "With a U the couplings and magnons may still be too strong. Classical spins order too low, which can hide that in the temperature.", "The remaining notes are on the crystal's structure and ground state.", "In our tests on oxides, the gap in r²SCAN with a U missed measured ones by 0.5 eV on average, and was about as often too wide as too narrow.", "r²SCAN+U can choose the wrong magnetic order, or give one to a crystal that really has none."], "caution": "Some of these results are doubtful; see the notes after them.", "structure": {"cell": {"a": 4.898, "c": 8.845}, "sites": [["Cs", "1a", 0, 0, 0], ["V", "1b", 0, 0, 0.5], ["S", "2d", "1/3", "2/3", 0.3102], ["O", "2d", "1/3", "2/3", 0.1459], ["O", "6g", 0.0713, 0.3614, 0.3666]], "relaxed_in": "r²SCAN+U (U = 1 eV on V)", "starting_structure": "a calculated one from the Materials Project"}, "values": {"curie_temperature_K": 2.1, "mean_field_temperature_K": 4.4, "curie_weiss_temperature_K": 4.4, "model_keeps_the_order": true, "magnon_bandwidth_meV": 1.7, "mean_spins_with_what_they_induce_μB": {"V": 2.0}, "chief_couplings": [{"pair": "V–V", "distance_Å": 4.9, "neighbours": 6, "J_meV": 0.19}]}, "ground_state": {"method": "r²SCAN+U", "program": "dft", "energy_above_hull_meV_per_atom": 0, "magnetic_order": "ferromagnetic", "kind_of_order_is_decided_in_this_method": false}, "notes_on_the_results": {"notes": ["They are fitted to E = −Σ J e·e over pairs of unit vectors, so a positive J favours parallel spins. There are 2 couplings, out to 8.8 Å, which take in those of longer bonds. Of the couplings, 1 is too small to tell from none, and taken as none. The fit has no separate term for one bond within that reach. The fit misses the energies by 0.00 meV per spin, where those energies span 0.76 meV per spin.", "All of one atom's couplings add up to: V +1.13 meV.", "In the model this order is stable against every small turn, so no spiral, canting or other order lies lower.", "In one direction its order has next to no stiffness, since its layers or chains are hardly coupled or since couplings cancel, and a lone layer or chain of such spins never quite orders. So the Monte Carlo's figure is only an estimate: the temperature at which the order spreads across the finite sample that was simulated, or across one of its layers. Whether and where the real crystal orders would depend on its anisotropy and on quantum fluctuations, which are left out.", "The magnons are from linear spin-wave theory without anisotropy, and some spins twist almost freely, at least in one direction, so no stiffness is given for the long waves.", "The remaining notes are on the crystal's structure and ground state.", "The magnetic order is undecided, since the lowest states are too close to rank with confidence."]}, "run_times": {"this_property": ["r²SCAN+U single point, 4 runs (24 atoms, spin-polarised): from 9 s (24 k-points) to 14 s (36 k-points) on 16 vCPUs (AMD EPYC), summing to 45 s.", "r²SCAN+U single point, 2 runs (24 atoms, 36 k-points, spin-polarised): 21 to 25 s each on 4 vCPUs (AMD EPYC).", "UppASD, classical Heisenberg Monte Carlo temperature scan with the model's ground state and spin waves (1 spin and 3 couplings per cell, supercells of some thousands of spins): 29 s on 16 vCPUs (Intel Xeon).", "Together these used 23 vCPU-minutes."]}}